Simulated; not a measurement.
{"formula": "Mg3N2", "space_group": "Ia-3", "property": "thermal expansion", "method": {"name": "the quasi-harmonic approximation to first order (Grüneisen's relation), by finite displacements in r²SCAN", "program": "The DFT code for the forces and stresses, with our own scripts for the phonons and their sums", "known_error": "In our test of r²SCAN on 31 insulators without moments, mostly simple and all bonded in three dimensions, the mean coefficient near 300 K was typically 9% from the measured one, and nine in ten were within 20%."}, "notes": ["The phonons are frozen waves at one special wavevector, in a supercell of 80 atoms, with the crystal pulled and pushed by up to 0.8%.", "The modes and the stiffness are kept as at 0 K, so above 300 K a real crystal's coefficient usually rises further than these do.", "The full quasi-harmonic approximation, which lets the crystal soften as it swells and here, as a simplification, takes each frequency as a straight line in the strain, tends to overshoot in insulators.", "In our test, a finer set of wavevectors typically moved the Grüneisen parameter of a group of modes by under 0.1, but by up to 0.4, and its mean frequency by up to 6%.", "The listed modes are at the volume of 0 K, and their Grüneisen parameters are for pressure from all sides. A single mode's is less sure than a group's, above all at a low frequency.", "Left out are defects, melting and other changes of phase, and any anharmonicity beyond the modes' shift with strain.", "A mean coefficient is over the directions, and at one temperature unless a range is named. The bulk moduli are Reuss's bound. Those at 0 and 300 K are the static lattice's at those temperatures' volumes, so they have only the softening that comes from swelling. The modes are grouped by frequency, and their Grüneisen parameters are weighted by heat capacity. Those, the thermal pressures and any compliances are at the volume of 0 K with zero-point motion, and the mean coefficient is the thermal pressure over three times the modulus there.", "The remaining notes are on the crystal's structure and ground state.", "The gap in r²SCAN is typically 20 to 30% too narrow, by our tests."], "values": {"mean_linear_expansion_at_300_K_1e-6_per_K": 8.7, "mean_linear_expansion_by_temperature_1e-6_per_K": {"100 K": 2.0, "200 K": 6.3, "300 K": 8.7, "400 K": 9.9, "500 K": 10.6, "700 K": 11.2, "1000 K": 11.6, "1300 K": 11.7}, "mean_linear_expansion_from_300_to_1000_K_1e-6_per_K": 10.8, "fully_quasi_harmonic_expansion_at_300_K_1e-6_per_K": 9.0, "mean_gruneisen_parameter_at_300_K": 1.21, "mean_frequency_by_third_of_the_modes_cm-1": {"lowest": 231, "middle": 397, "highest": 538}, "gruneisen_parameter_by_third_of_the_modes": {"lowest": 1.1, "middle": 1.2, "highest": 1.4}, "part_of_mean_expansion_by_third_of_the_modes_1e-6_per_K": {"lowest": 3.1, "middle": 2.9, "highest": 2.7}, "thermal_pressure_at_300_K_MPa_per_K": 3.0, "zero_point_swelling_percent_of_volume": 1.03, "volume_at_300_K_Å3_per_atom": 12.42, "density_at_300_K_g_per_cm3": 2.7, "static_bulk_modulus_GPa": 119, "bulk_modulus_at_0_K_GPa": 115, "bulk_modulus_at_300_K_GPa": 114, "heat_capacity_at_constant_pressure_at_300_K_J_per_K_mol_atoms": 18.8, "specific_heat_at_300_K_J_per_g_K": 0.93, "calculated_wavevectors": [{"at": "H", "modes_as_cm-1_and_gruneisen_parameter": [[154, 0.5], [154, 0.5], [162, 0.4], [165, 0.9], [165, 0.9], [165, 0.9], [181, 1.35], [181, 1.35], [181, 1.35], [186, 1.75], [187, 1.4], [187, 1.4], [209, 0.23], [209, 0.23], [209, 0.23], [217, 0.73], [217, 0.73], [217, 0.73], [240, 0.51], [240, 0.51], [244, 1.46], [244, 1.46], [244, 1.46], [248, 1.06], [248, 1.06], [248, 1.06], [252, 1.4], [252, 1.4], [252, 1.4], [273, 1.2], [273, 1.2], [273, 1.2], [289, 1.5], [289, 1.5], [289, 1.5], [297, 1.25], [297, 1.25], [299, 1.35], [299, 1.35], [299, 1.35], [318, 1.17], [318, 1.17], [318, 1.17], [321, 1.28], [331, 1.11], [331, 1.11], [331, 1.11], [347, 1.04], [357, 0.97], [357, 0.97], [364, 0.88], [365, 1.05], [365, 1.05], [365, 1.05], [369, 1.08], [369, 1.08], [396, 1.55], [396, 1.55], [396, 1.55], [410, 0.81], [410, 0.81], [410, 0.81], [422, 0.93], [422, 0.93], [422, 0.93], [432, 1.31], [433, 1.82], [433, 1.82], [434, 1.39], [441, 0.89], [441, 0.89], [441, 0.89], [444, 1.11], [444, 1.11], [444, 1.11], [453, 1.79], [453, 1.79], [460, 1.58], [460, 1.58], [460, 1.58], [466, 0.95], [466, 0.95], [466, 0.95], [467, 1.1], [471, 1.66], [471, 1.66], [471, 1.66], [484, 1.62], [500, 1.59], [500, 1.59], [500, 1.59], [501, 1.72], [501, 1.72], [502, 1.72], [502, 1.72], [502, 1.72], [507, 1.79], [507, 1.79], [507, 1.79], [523, 1.76], [535, 1.51], [535, 1.51], [535, 1.51], [541, 1.46], [541, 1.46], [541, 1.46], [563, 1.4], [563, 1.4], [564, 1.31], [564, 1.31], [581, 1.15], [581, 1.15], [581, 1.15], [589, 1.14], [649, 1.14], [649, 1.14], [649, 1.14], [650, 1.18], [650, 1.18], [650, 1.18]]}]}, "measured": ["Measured: density 2.71 g/cm³ (body-centred cubic).", "Measured: density 2.712 g/cm³ (Mn2O3 type).", "Measured: heat capacity 104.6 J/(mol K), or 20.92 J/(K·mol of atoms) (298 K).", "Measured: heat capacity 25 cal/(mol K) (298.15 K).", "Measured: heat capacity 105 J/(mol K) (298 K).", "Measured on Mg3N2 (Ia-3): linear thermal expansion coefficient 11.4 10⁻⁶/K (film, 100 nm, 300 to 900 K, X-ray diffraction)."], "structure": {"cell": {"a": 9.932}, "sites": [["Mg", "48e", 0.0978, 0.139, 0.6323], ["N", "8a", 0, 0, 0], ["N", "24d", 0.2808, 0, 0.25]], "relaxed_in": "r²SCAN", "starting_structure": "a calculated one from the Materials Project"}, "ground_state": {"method": "r²SCAN", "program": "dft", "energy_above_hull_meV_per_atom": 0, "magnetic_order": "none"}, "notes_on_the_results": {"notes": ["The wavevectors were chosen by the learned potentials PET-OMAD and PET-MAD, which give 9.2 and 9.0 × 10⁻⁶/K for the mean coefficient at 300 K, on structures that the potentials relaxed and DFT didn't. In our tests on smaller cells such a set typically missed a denser one's mean coefficient by 1%, and one time in ten by 4%.", "No mode at these wavevectors has a negative Grüneisen parameter.", "In DFT the crystal has no imaginary mode at the wavevectors that were calculated for these numbers, near the volume that zero-point motion gives it. It is stable throughout the zone in the learned potentials PET-OMAD, PET-MAD and PET-OMat, on structures that the potentials relaxed and DFT didn't.", "A separate calculation of its harmonic spectrum, by frozen waves, found no imaginary mode at its own wavevectors."]}, "run_times": {"this_property": ["The learned potential PET-OMAD, relaxation, and quasi-harmonic phonons in supercells (40-atom unit cell): 2.3 min on 16 vCPUs (AMD EPYC).", "The learned potential PET-MAD, relaxation, and quasi-harmonic phonons in supercells (40-atom unit cell): 3.1 min on 16 vCPUs (AMD EPYC).", "The learned potential PET-OMat, relaxation, and quasi-harmonic phonons in supercells (40-atom unit cell): 83 s on 16 vCPUs (AMD EPYC).", "r²SCAN single point (40 atoms, 4×4×4 k-mesh): 13 s on 4 vCPUs (AMD EPYC).", "r²SCAN single point, 13 runs (40 atoms, 4×4×4 k-mesh): 24 to 27 s each on 4 vCPUs (Intel Xeon), summing to 5.7 min.", "r²SCAN single point, 12 runs (80 atoms, 36 k-points): 31 s to 3.9 min each on 16 vCPUs, summing to 16 min.", "Together these used 6.5 vCPU-hours."]}}